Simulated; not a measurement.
{"subject": "Diffusion of one In adatom on bare AlN(10-10)", "series": ["Adatoms on bare AlN(10-10), in which the adatom changes", "In adatoms on bare faces of compounds and semiconductors, in which the substrate changes"], "substrate": "The cell has Al₄₈N₄₈ and one adatom, in 10.56 × 9.95 Å at 118°, and is 24.4 Å high. The slab was cut from the bulk crystal, with 4 bilayers and a bare, relaxed back. The lowest 2 are held. Its lattice constants are r²SCAN+rVV10's. The clean slab was relaxed in each semilocal method, also from one random shake, which found nothing lower by over 0.02 eV.", "method": {"r²SCAN+rVV10": "Plane-wave PAW in the DFT code, with a cutoff of 510 eV (the middle of a smooth one), 2 × 2 k-points centred on Γ, Gaussian smearing of 0.01 eV extrapolated to zero, and a dipole correction. Spin is collinear, with a free moment. Each site and saddle is converged to 0.03 eV/Å on DFT's own forces, and each saddle's DFT curvature along its path is negative or nearly zero, unless a doubt says otherwise. Forces had an SCF tolerance of 1e-6 eV an atom, which is looser than the default. Each energy had the default, and the program's search for lower electronic states.", "rev-vdW-DF2": "Converged in the same way in the same cell, with a cutoff of 510 eV. Its points began at r²SCAN+rVV10's, and it had no search of its own for other sites or paths.", "PBEsol": "Converged in the same way in the same cell, with a cutoff of 510 eV. r²SCAN+rVV10's points didn't give its barriers, so it had a search of its own, from those paths.", "HSE06+D3(BJ)": "Single points on r²SCAN+rVV10's structures, at 510 eV, with the search for lower electronic states. D3 has its published weights, under which its coefficients can jump along a path, so the barriers are HSE06's without it. Only each route's highest saddle was repeated.", "search": "The learned potential PET-MAD-S v1.6.0 and then PET-OMat-S v1.0.0, corrected to this case's 88 r²SCAN+rVV10 points, proposed the structures. From 14 unlike places it found 2 sites and traced 4 paths between sites. Exchange with the surface's atoms isn't covered. Every energy here is DFT's, but which sites a saddle joins, and the stability of each point in other directions, rest on that corrected potential. One more round let routes stop at minima beneath the surface that lie above the lowest site, and gave no clearly lower route on the corrected potential.", "left_out": "The energies have no zero-point or thermal part, and no spin–orbit coupling. The cell is neutral, and the surface has no defects but those named."}, "known_errors": ["Against 87 measured barriers on flat faces, mostly of metals, r²SCAN+rVV10's median error is 26% (0.08 eV), more often too high than too low, which misses our mark of 20%. Between cases that share an adatom or a substrate and differ by over 0.1 eV, it has the right order in 169 of 186 pairs, with a mean error of 47% of the mean difference. The measurements have errors too, and those of different laboratories sometimes differ severalfold. Only 9 of them aren't on metals (Ge(001), Si(001), TiO2(110), graphene), and there the median error is 31% (0.09 eV), or 26% in PBEsol.", "Against 26 measured adsorption energies of metal atoms, nearly all on metals, r²SCAN+rVV10's median error is 26% (0.53 eV; always guessing the measured median gives 15%), and it binds too strongly in 21. That misses our mark of 10%.", "A harder search from other starts, begun on another potential, was made for 19 random cases of this sort (4 slower ones, on the less symmetric faces above all, had not ended, and may do worse). It changed 1 of 18 barriers by over 0.03 eV (+0.12 eV), and 3 more had a value in only one of the searches. Rearranged structures are only met by chance, and it met one over 0.1 eV below the usual search's lowest in 4 of those cases. In one its lowest site was 0.1 eV (3%) lower.", "Thicker or wider slabs of this sort weren't tried with an adatom."], "meanings": "An adsorption energy is from the clean slab and the free atom, and is negative where the atom binds. A barrier for hopping is the highest saddle on the lowest route that was found from the adatom's lowest site to a copy of it, less that site's energy. A structure counts as rearranged, and not as a site, if an atom of the slab has left its place, or if the adatom lies over 2 Å below where it would touch the slab from above (by covalent radii).", "doubts": ["Some of these results are doubtful; see the notes after them."], "energies_eV": {"barrier for hopping, in the easiest direction": {"r²SCAN+rVV10": 0.115, "rev-vdW-DF2": 0.093, "PBEsol": 0.081, "HSE06": 0.154}, "barrier for hopping, in any other direction": {"r²SCAN+rVV10": 0.901, "rev-vdW-DF2": 0.801, "PBEsol": 0.795, "HSE06": 0.896}, "adsorption energy": {"r²SCAN+rVV10": -2.193, "rev-vdW-DF2": -1.991, "PBEsol": -2.052, "HSE06+D3(BJ)": -2.228}}, "agreement_between_methods": ["The barrier for hopping spans 0.073 eV among these 4 methods, or 66% of their mean size.", "The adsorption energy spans 0.237 eV among these 4 methods, or 11% of their mean size.", "They agree on the sign of each energy that more than one of them gives."], "rates_per_second": {"about": "At 25, 100, 250 and 400 °C, for crossing one copy of that saddle from the site that its barrier counts from, by transition-state theory with no tunnelling or recrossing. Every method takes r²SCAN+rVV10's prefactors, which treat the adatom alone, on a held slab, as a quantum harmonic oscillator. The prefactors haven't been checked against measurements, and an error of 0.1 eV in a barrier changes a rate 49-fold at 25 °C and 5.6-fold at 400 °C.", "hopping, in the easiest direction": {"prefactor": "1.6e12, 1.6e12, 1.6e12, 1.6e12 (from vibrations of 0.9, 1.8 and 3.5 THz at the site, and 0.9 and 3.8 THz across the saddle)", "note": "The barrier is under 3 kT from 100 °C in rev-vdW-DF2 and PBEsol, and from 250 °C in r²SCAN+rVV10, and from 400 °C in HSE06. The motion is then no longer by separate hops, and the rate is only a scale.", "r²SCAN+rVV10": "1.8e10, 4.5e10, 1.3e11, 2.2e11", "rev-vdW-DF2": "4.3e10, 8.9e10, 2.0e11, 3.2e11", "PBEsol": "6.9e10, 1.3e11, 2.7e11, 4.0e11", "HSE06": "4.0e9, 1.3e10, 5.3e10, 1.1e11", "fastest_over_slowest": "17, 9.7, 5, 3.5"}, "hopping, in any other direction": {"prefactor": "1.8e12, 1.8e12, 1.8e12, 1.8e12 (from vibrations of 0.9, 1.8 and 3.5 THz at the site, and 1.2 and 2.6 THz across the saddle)", "r²SCAN+rVV10": "1.1e-3, 1.2e0, 3.8e3, 3.3e5", "rev-vdW-DF2": "5.3e-2, 2.8e1, 3.5e4, 1.8e6", "PBEsol": "6.7e-2, 3.3e1, 4.0e4, 2.0e6", "HSE06": "1.3e-3, 1.4e0, 4.3e3, 3.6e5", "fastest_over_slowest": "62, 27, 10, 6.2"}}, "routes_in_r²SCAN+rVV10": {"barrier for hopping, in the easiest direction": "The route runs along [1-210]. On the corrected potential the route has 1 move, of 3.1 Å, and advances by (2.7, 1.5) Å.", "barrier for hopping, in any other direction": "The route runs across [1-210]. On the corrected potential the route has 2 moves, of 4.2 and 1.9 Å, and advances by (-2.3, 4.4) Å."}, "sites_and_saddles_in_r²SCAN+rVV10": {"lowest site": {"nearest_neighbours_A": "1 N at 2.32, 1 Al at 3.04, 2 Al at 3.33", "height_over_the_clean_slab's_outermost_atom_A": 2.11, "most_displaced_atom_of_the_slab": "Al, by 0.25 Å", "adatom's_Bader_charge_e": 0.26, "adatom's_Hirshfeld_moment_muB": 0.48, "cell's_moment_muB": 1.0, "highest_filled_and_lowest_empty_level_at_the_sampled_k_points_from_the_vacuum_eV": {"r²SCAN+rVV10": [-4.28, -2.89], "HSE06+D3(BJ)": [-4.38, -2.74]}, "atoms_around_the_adatom_A": "In 0.00 0.00 0.00; N 0.47 -0.88 -2.10; Al -1.05 1.97 -2.06; Al -1.21 -1.06 -2.92; Al 1.56 0.42 -2.92; Al 1.31 -2.45 -2.31; N -2.07 0.62 -2.95; N 0.64 2.07 -2.95; N -2.26 -2.30 -2.10; N 3.18 0.60 -2.10"}, "saddle of the hop in the easiest direction": {"energy_over_the_lowest_site_eV": 0.115, "nearest_neighbours_A": "1 N at 2.28, 1 Al at 3.04, 1 Al at 3.23", "height_over_the_clean_slab's_outermost_atom_A": 2.15, "most_displaced_atom_of_the_slab": "Al, by 0.18 Å", "adatom's_Bader_charge_e": 0.3, "adatom's_Hirshfeld_moment_muB": 0.34, "cell's_moment_muB": 1.0, "highest_filled_and_lowest_empty_level_at_the_sampled_k_points_from_the_vacuum_eV": {"r²SCAN+rVV10": [-4.39, -3.19], "HSE06+D3(BJ)": [-4.41, -2.99]}, "adatom's_rough_share_of_the_motion_along_the_path": 0.89, "atoms_around_the_adatom_A": "In 0.00 0.00 0.00; N -0.27 -0.42 -2.22; Al 0.59 -2.03 -2.19; Al 0.82 0.84 -3.00; N 2.43 1.03 -2.14; Al -1.95 -0.64 -2.96; Al -1.79 2.42 -2.28; N -0.09 2.50 -3.00; Al 3.27 -0.52 -2.33; N -3.01 -1.88 -2.15; N 2.25 -1.88 -3.00"}, "saddle of the hop in another direction": {"energy_over_the_lowest_site_eV": 0.901, "nearest_neighbours_A": "1 Al at 2.78, 1 Al at 2.96", "height_over_the_clean_slab's_outermost_atom_A": 2.26, "most_displaced_atom_of_the_slab": "Al, by 0.13 Å", "adatom's_Bader_charge_e": 0.13, "adatom's_Hirshfeld_moment_muB": 0.46, "cell's_moment_muB": 1.0, "highest_filled_and_lowest_empty_level_at_the_sampled_k_points_from_the_vacuum_eV": {"r²SCAN+rVV10": [-3.87, -3.12], "HSE06+D3(BJ)": [-3.97, -2.81]}, "adatom's_rough_share_of_the_motion_along_the_path": 0.71, "atoms_around_the_adatom_A": "In 0.00 0.00 0.00; Al 1.36 0.64 -2.35; Al -1.44 -0.84 -2.45; N 0.29 -0.72 -3.09; N 0.47 2.20 -2.27; N -2.24 0.74 -2.27; Al -1.16 1.98 -3.06; Al 1.18 -2.39 -3.03"}, "other site 1": {"energy_over_the_lowest_site_eV": 0.098, "nearest_neighbours_A": "1 N at 2.44, 1 N at 2.69, 1 Al at 3.02, 1 Al at 3.06, 1 Al at 3.34", "height_over_the_clean_slab's_outermost_atom_A": 2.07, "most_displaced_atom_of_the_slab": "Al, by 0.18 Å", "adatom's_Bader_charge_e": 0.28, "adatom's_Hirshfeld_moment_muB": 0.36, "cell's_moment_muB": 1.0, "highest_filled_and_lowest_empty_level_at_the_sampled_k_points_from_the_vacuum_eV": {"r²SCAN+rVV10": [-4.31, -3.18]}, "atoms_around_the_adatom_A": "In 0.00 0.00 0.00; N 1.12 0.60 -2.09; N -1.53 -0.83 -2.05; Al -0.49 0.41 -2.95; Al 1.97 -1.01 -2.11; Al -0.69 -2.41 -2.21; N -1.38 2.08 -2.93; N 0.97 -2.31 -2.97; Al 2.25 1.86 -2.83; Al -0.37 3.45 -2.26"}}, "in_the_other_searches": {"PBEsol": {"lowest site": {"nearest_neighbours_A": "1 N at 2.32, 1 Al at 3.02, 2 Al at 3.34", "size_of_the_adatom's_moment_muB": 0.49}, "saddle of the easiest hop": {"nearest_neighbours_A": "1 N at 2.35, 1 N at 2.92, 1 Al at 3.00, 1 Al at 3.30", "size_of_the_adatom's_moment_muB": 0.35}}}, "clean_surface": {"band_edges_on_a_Γ_centred_2x2_mesh_from_the_vacuum_eV": {"r²SCAN+rVV10": [-5.83, -2.68], "HSE06+D3(BJ)": [-6.3, -2.43]}, "the_same_at_the_k_points_of_the_adatom's_runs,_which_can_miss_the_edges": {"r²SCAN+rVV10": [-5.83, -2.68], "HSE06+D3(BJ)": [-6.3, -2.43]}}, "free_atom": {"moment_muB": {"r²SCAN+rVV10": 1.0, "rev-vdW-DF2": 1.0, "PBEsol": 1.0, "HSE06+D3(BJ)": 1.0}}, "notes_on_the_results": {"doubts": ["For the lowest site and saddle of the hop in the easiest direction, the program warned in HSE06+D3(BJ) that D3's coefficients switch near this geometry, which affects the adsorption energy."]}, "run_times": ["r²SCAN+rVV10 relaxation of a clean slab (96 atoms): 56 s on 16 vCPUs (AMD EPYC).", "search for sites and paths on the learned potential PET-MAD-S v1.6.0 (97 atoms): 149 s on 8 vCPUs (AMD EPYC).", "r²SCAN+rVV10 single points that steer the search in the DFT code, 13 runs (97 atoms): 35 to 240 s each on 16 vCPUs (AMD EPYC, AMD EPYC 9755, Intel Xeon, Intel Xeon 6975P-C).", "search for sites and paths on the learned potential PET-OMat-S v1.0.0, corrected to the DFT points so far, 17 runs (97 atoms): 203 to 1,044 s each on 8 vCPUs (AMD EPYC, Intel Xeon).", "r²SCAN+rVV10 points that settle a minimum, and its search for lower states, in the DFT code, 3 runs (97 atoms): 429 to 557 s each on 16 vCPUs (AMD EPYC, Intel Xeon).", "r²SCAN+rVV10 points that settle a saddle, and its search for lower states, in the DFT code, 7 runs (97 atoms): 338 to 1,988 s each on 16 vCPUs (AMD EPYC, Intel Xeon).", "r²SCAN+rVV10 single point of a clean slab, with the search for lower states, in the DFT code (96 atoms): 42 s on 16 vCPUs (AMD EPYC).", "r²SCAN+rVV10 states of a free atom in the DFT code (1 atoms): 201 s on 8 vCPUs (AMD EPYC).", "r²SCAN+rVV10 single point of a clean slab, for its band edges, in the DFT code (96 atoms): 10 s on one H200.", "r²SCAN+rVV10 single points for the adatom's vibrations in the DFT code, 3 runs (97 atoms): 222 to 274 s each on 16 vCPUs (AMD EPYC 9755, Intel Xeon, Intel Xeon 6975P-C).", "rev-vdW-DF2 relaxation of a clean slab, 2 runs (96 atoms): 24 to 69 s each on 16 vCPUs (AMD EPYC).", "rev-vdW-DF2 single point of a clean slab, with the search for lower states, in the DFT code (96 atoms): 47 s on 16 vCPUs (AMD EPYC).", "rev-vdW-DF2 states of a free atom in the DFT code (1 atoms): 142 s on 8 vCPUs (AMD EPYC).", "rev-vdW-DF2 points that settle a saddle, and its search for lower states, in the DFT code, 3 runs (97 atoms): 196 to 684 s each on 16 vCPUs (AMD EPYC, Intel Xeon).", "rev-vdW-DF2 points that settle a minimum, and its search for lower states, in the DFT code, 2 runs (97 atoms): 245 to 451 s each on 16 vCPUs (Intel Xeon).", "PBEsol relaxation of a clean slab, 2 runs (96 atoms): 17 to 50 s each on 16 vCPUs (AMD EPYC).", "PBEsol single point of a clean slab, with the search for lower states, in the DFT code (96 atoms): 44 s on 16 vCPUs (AMD EPYC).", "PBEsol states of a free atom in the DFT code (1 atoms): 118 s on 8 vCPUs (AMD EPYC).", "PBEsol points that settle a saddle, and its search for lower states, in the DFT code, 8 runs (97 atoms): 192 to 1,940 s each on 16 vCPUs (AMD EPYC, Intel Xeon).", "PBEsol points that settle a minimum, and its search for lower states, in the DFT code, 3 runs (97 atoms): 80 to 470 s each on 16 vCPUs (AMD EPYC, Intel Xeon).", "PBEsol single points that steer the search in the DFT code, 5 runs (97 atoms): 21 to 49 s each on 16 vCPUs (AMD EPYC, AMD EPYC 9755, Intel Xeon).", "HSE06+D3(BJ) single point of a clean slab, with the search for lower states, in the DFT code (96 atoms): 28 s on one H100.", "HSE06+D3(BJ) states of a free atom in the DFT code (1 atoms): 234 s on 8 vCPUs (AMD EPYC).", "HSE06+D3(BJ) single point of a clean slab, for its band edges, in the DFT code (96 atoms): 8 s on one H100.", "HSE06+D3(BJ) single points, with the search for lower states, in the DFT code (97 atoms): 78 s on one H100."]}